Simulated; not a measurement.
{"formula": "Ba3SrMg2Si4O14", "space_group": "Cm", "property": "Seebeck coefficient against doping and temperature", "of": {"carriers": "electrons"}, "method": {"name": "Boltzmann equation at a constant relaxation time, on HSE06's bands with spin–orbit coupling, as our own script fitted them to its levels and r²SCAN's", "program": "The DFT code and BoltzTraP2 26.3.1", "known_error": "In our only tests with gaps over 1 eV in r²SCAN, on three oxides and TiCoSb, whose gaps reach 2.2 eV, it fell short of all 14 measured coefficients, typically by a third. Our checks add no k-points between the lines that a note describes, so a value can occasionally be off by several times what they show, above all where many bands cross near an edge, as in a supercell."}, "notes": ["Each mass is that of one parabolic band with as many electrons and the same conductivity or Seebeck coefficient.", "The values without an axis are for grains of all orientations side by side. In so low a symmetry the axes are the conductivity's principal ones, which are found anew at each doping and temperature.", "While one sign of carrier conducts, the coefficient depends on how the relaxation time changes with energy, and not on its length. The second set of values has scattering in proportion to the density of states, which in doped crystals missed measurements by more, nearly always falling short, and sometimes had the wrong sign.", "The highest power factor is sought among the dopings of 10¹⁷ to 10²¹ per cm³ that give the coefficient the carriers' own sign, and leave the Fermi level within 0.5 eV of the gap.", "Doping only moves the Fermi level in the static crystal's bands, which is crude at 10²¹ per cm³. Phonon drag and polarons are left out, and whether the crystal can be so doped or so heated isn't calculated.", "The remaining notes are on the crystal's structure and ground state.", "The gap in r²SCAN is typically 20 to 30% too narrow, by our tests."], "caution": "Some of these results are doubtful; see the notes after them.", "structure": {"cell": {"a": 11.496, "b": 11.617, "c": 5.345, "beta": 90.53}, "sites": [["Ba", "2a", 0, 0, 0], ["Ba", "4b", 0.1613, 0.3345, 0.9776], ["Sr", "2a", 0.3289, 0, 0.9949], ["Mg", "4b", 0.413, 0.2492, 0.4835], ["Si", "2a", 0.5185, 0, 0.4359], ["Si", "2a", 0.7974, 0, 0.4444], ["Si", "4b", 0.1694, 0.1354, 0.5338], ["O", "2a", 0.1695, 0, 0.6394], ["O", "2a", 0.5114, 0, 0.7358], ["O", "2a", 0.6583, 0, 0.3515], ["O", "2a", 0.8015, 0, 0.7447], ["O", "4b", 0.0522, 0.191, 0.6547], ["O", "4b", 0.173, 0.1354, 0.2332], ["O", "4b", 0.2819, 0.191, 0.6767], ["O", "4b", 0.3521, 0.3863, 0.3103], ["O", "4b", 0.4649, 0.1132, 0.2949]], "relaxed_in": "r²SCAN", "starting_structure": "a calculated one from the Materials Project"}, "values": {"net_doping_per_cm3": [1e+18, 1e+19, 1e+20, 1e+21], "seebeck_coefficient_microvolt_per_K": {"300 K": [-394, -204, -65, null], "600 K": [-484, -289, -118, null], "900 K": [-538, -342, -159, null]}, "seebeck_coefficient_with_scattering_by_density_of_states_microvolt_per_K": {"300 K": [-348, -163, -41, null], "600 K": [-436, -243, -81, null], "900 K": [-488, -292, -115, null]}, "seebeck_coefficient_by_axis_microvolt_per_K": {"best conducting": {"300 K": [-394, -204, -66, null], "600 K": [-485, -290, -119, null], "900 K": [-539, -343, -160, null]}, "second": {"300 K": [-393, -204, -65, null], "600 K": [-485, -290, -119, null], "900 K": [-539, -343, -160, null]}, "third": {"300 K": [-393, -204, -63, null], "600 K": [-483, -288, -116, null], "900 K": [-535, -338, -155, null]}}, "conductivity_over_relaxation_time_1e18_per_ohm_m_s": {"300 K": [0.06, 0.6, 5.7, null], "600 K": [0.058, 0.58, 5.6, null], "900 K": [0.056, 0.56, 5.4, null]}, "conductivity_over_relaxation_time_by_axis_1e18_per_ohm_m_s": {"best conducting": {"300 K": [0.063, 0.62, 6.0, null], "600 K": [0.061, 0.61, 5.9, null], "900 K": [0.059, 0.59, 5.7, null]}, "second": {"300 K": [0.063, 0.62, 5.9, null], "600 K": [0.061, 0.6, 5.8, null], "900 K": [0.059, 0.59, 5.7, null]}, "third": {"300 K": [0.055, 0.55, 5.1, null], "600 K": [0.053, 0.53, 5.0, null], "900 K": [0.051, 0.5, 4.8, null]}}, "fermi_level_above_the_conduction_band_bottom_eV": {"300 K": [-0.05, 0.02, 0.16, null], "600 K": [-0.16, -0.03, 0.15, null], "900 K": [-0.29, -0.11, 0.12, null]}, "conductivity_mass_in_electron_masses": {"300 K": [0.47, 0.47, 0.5, null], "600 K": [0.48, 0.49, 0.51, null], "900 K": [0.5, 0.5, 0.52, null]}, "seebeck_mass_in_electron_masses": {"300 K": [0.46, 0.46, 0.48, null], "600 K": [0.47, 0.47, 0.47, null], "900 K": [0.47, 0.47, 0.48, null]}, "highest_power_factor_over_relaxation_time_1e10_W_per_m_K2_s": {"300 K": 2.8, "600 K": 7.8, "900 K": 14}, "doping_at_that_power_factor_per_cm3": {"300 K": 3e+19, "600 K": 8e+19, "900 K": 1e+20}, "seebeck_coefficient_at_that_power_factor_microvolt_per_K": {"300 K": -130, "600 K": -135, "900 K": -138}, "gap_of_these_bands_eV": 6.27}, "ground_state": {"method": "r²SCAN", "program": "dft", "energy_above_hull_meV_per_atom": 1, "magnetic_order": "none"}, "notes_on_the_results": {"notes": ["The bands are r²SCAN's, corrected by a fit to HSE06's own levels at 36 k-points. Near the edges the fit misses a point that is left out of it by about 2 meV, on average.", "The bands have a gap of 6.27 eV, against a gap of 5.22 eV in r²SCAN with spin–orbit coupling.", "Within 0.3 eV of their bottom, the conduction bands have minima at Γ (one valley).", "The sums count the calculated bands' states within 1.2 eV of the band edges, with BoltzTraP2's limit on the Fermi function's argument (fd._FD_XMAX) set to 60. For the second set, our script finds the mean squared velocity at each energy in bins of 0.005 meV, on up to eight randomly shifted k-meshes.", "BoltzTraP2 interpolated the bands from 1,478 k-points that symmetry leaves distinct, and misses further points near the edges by about 1 meV. The crystal's lattice planes lie up to 8.2 Å apart, so each k-point near a band edge was put on a line of 16 across the zone, at right angles to those planes. As a check, the sums were repeated with lines of half as many, with other random shifts. That changes the given tables of Seebeck coefficients and conductivities by 2% or less, with a coefficient's size taken as at least 86 μV/K and at most 500.", "A null Seebeck coefficient at one doping is where the Fermi level would lie over 0.5 eV beyond the gap, which wasn't calculated."]}, "run_times": {"this_property": ["r²SCAN+SOC single point with band energies, 4 runs (24 atoms, 24 k-points): from 23 s (bands at 6 k-points) to 82 s (bands at 80 k-points) on 16 vCPUs (AMD EPYC), summing to 3.3 min.", "Gaussian-process model of a hybrid's correction to the bands, 3 runs: 1 to 2 s each on 4 vCPUs (Intel Xeon), summing to 5 s.", "HSE06+SOC single point with band energies, 3 runs (24 atoms, 12 k-points, light settings): from 2.2 min (bands at 9 k-points) to 3.4 min (bands at 12 k-points) on 32 vCPUs, summing to 8.0 min.", "r²SCAN+SOC single point with band energies, 15 runs (24 atoms, 24 k-points): from 1.9 min to 22 min (both of those: bands at 92 k-points) on 16 vCPUs (Intel Xeon), summing to 61 min.", "BoltzTraP2, band interpolation and Boltzmann transport, 2 runs (24 atoms, 38 bands): 42 s (730 irreducible k-points) and 79 s (1,478 irreducible k-points) on 4 vCPUs.", "BoltzTraP2, band interpolation and search for valleys (24 atoms, 38 bands, 107 irreducible k-points): 5 s on 4 vCPUs (AMD EPYC).", "Together these used 22 vCPU-hours."]}}